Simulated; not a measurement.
{"property": "binding energies and charge levels of a defect pair", "host": "zinc-blende GaP", "formula": "GaP", "space_group": "F-43m", "defect": "N on a site of P next to O on a site of P", "symbol": "N_P–O_P", "method": "The defects' values and the gaps are calculated by DFT, and not measured. The main ones are the hybrid HSE06's, with r²SCAN's beside them where those were obtained. The program is the DFT code, a plane-wave PAW code, at 420 eV, with one mean-value k-point in each supercell. In every functional the cell is held at r²SCAN's lattice, and the host's sites and the distances between them are r²SCAN's. At each charge r²SCAN relaxed many starts in the small cell (sites, bonds made or broken, spins and random moves), and the best of those in the main cell. HSE06 then relaxed the best few at the charges that might be stable, with further starts where a carrier might settle on one atom. In the main cell the lowest states' energies add r²SCAN's change from that k-point to a 2×2×2 mesh. Charged cells have Kumagai and Oba's correction (Phys. Rev. B 89, 195205), by our own code, with the static permittivity. Band edges are the perfect crystal's in the same functional, a hybrid's from a coarse mesh plus r²SCAN's change to a fine one, and they aren't shifted to the measured gap. As a check of the size, r²SCAN's lowest structures were relaxed again in the large cell. There is no spin–orbit coupling, dispersion term or vibrational energy. Each run's spin is collinear and fixed. Open shells with no net spin were tried only on dangling bonds in a covalent crystal, or where some moments had turned over by themselves. Holes on separate anions were mostly tried only with parallel spins, so their net spin is undecided.", "known_error": "Against 60 measured levels of pairs, most of them in Si and none a deep one in an oxide, this method's HSE06 missed by 0.09 eV on average and by at most 0.42, so close levels or spins may be in the wrong order, and 14 of the 60 came out metastable or at or beyond a band's edge. Against 18 measured binding energies HSE06 missed by 0.21 eV on average and by at most 0.74, nearly always binding too strongly. Other functionals' values weren't checked against measurements. Levels in wide-gap oxides and nitrides are probably less sure, since they move with the share of exact exchange. The large cell moved about 95% of r²SCAN's levels and bindings by 0.09 eV or less, though it tends to move a layered host's further. Searching 61 defects again, with three times the random moves, found a lower state in HSE06 for 5 of them, by 0.2 to 0.5 eV, and at 7 of 183 stable charges.", "definitions": "The two parts are nearest neighbours of their kinds of site, and an interstitial lies beside its partner or on an atom beside it. A binding energy is the separate parts' energy less the pair's, so it's positive where they attract. At a fixed charge the parts share it in the cheapest way that their counted states allow, which may leave a hole (h⁺) or an electron (e⁻) to the crystal. At a given Fermi level each has its own stable charge, and electrons come and go at that level. A neutral defect is the lowest of its neutral state and its charged ones with their carriers given to the crystal, at the band's edge or self-trapped. Each charge has the lowest sites, shape and spin that were found for it, so a level may join states on unlike sites. Levels are thermodynamic. Stable charges, structures and unlabelled values are HSE06's. A level at or just beyond an edge is of a localised state, and may lie inside the real gap, above all where HSE06's is too narrow. Another functional's values are for the same charges, from its own valence band, and may lie outside its own gap. They're left out where no such state was obtained in it, or its lowest isn't counted. A state isn't counted if a carrier has over 30% of its weight spread on the far half of the atoms, so shallow, hydrogen-like levels are missing, and such a donor or acceptor shows as charged across the gap. Nor is one in which the host breaks down at an extreme charge, by joining its anions with more holes than the parts bring or by further atoms leaving their sites, though most that have a milder charge's shape do count, as do most pairs with v_O at +2. Such states weren't searched in full. A state's energy is its cell's less the perfect cell's, with its electrons exchanged at the valence band's top and no reservoir for its atoms. Its nearest atoms are in Å from its middle. An atom's moment is the spin in its share of the cell, which can be a neighbour's dangling bond's. A small v is a vacancy.", "notes_with_values_in_HSE06_unless_they_name_another_method": [], "band_gap_eV": {"HSE06": 2.24, "r2SCAN": 1.84}, "binding_energies": {"at_fixed_charge": [{"reaction": "N_P(0) + O_P(+1) → N_P–O_P(+1)", "binding_eV": {"HSE06": 0.18, "r2SCAN": 0.17, "r2SCAN_in_the_large_cell": 0.18}}, {"reaction": "N_P(0) + O_P(0) → N_P–O_P(0)", "binding_eV": {"HSE06": 0.26, "r2SCAN": 0.25, "r2SCAN_in_the_large_cell": 0.26}}, {"reaction": "N_P(0) + O_P(-1) → N_P–O_P(-1)", "binding_eV": {"HSE06": 0.35, "r2SCAN": 0.33, "r2SCAN_in_the_large_cell": 0.34}}], "by_fermi_level_in_HSE06": [{"fermi_level": "the valence band's top", "reaction": "N_P(0) + O_P(+1) → N_P–O_P(+1)", "binding_eV": {"HSE06": 0.18}}, {"fermi_level": "mid-gap", "reaction": "N_P(0) + O_P(+1) → N_P–O_P(+1)", "binding_eV": {"HSE06": 0.18}}, {"fermi_level": "the conduction band's bottom", "reaction": "N_P(0) + O_P(-1) → N_P–O_P(-1)", "binding_eV": {"HSE06": 0.35}}], "between_neutral_defects_in_HSE06": {"binding_eV": {"HSE06": 0.26}, "with_their_carriers_in_the_crystal": []}, "further_apart_in_r2SCAN": {"charge": 1, "about": "Some pairings beyond nearest neighbours, on the nearest pair's kinds of site, each relaxed once at its spin, with no search. A negative energy means that it's bound more strongly.", "pairings": [{"sites_apart_Å": 5.45, "energy_above_the_nearest_pair_eV": {"r2SCAN": 0.21}}]}}, "stable_charges_in_HSE06": [1, 0, -1], "charge_transition_levels": [{"transition": "(+1/0)", "above_valence_band_eV": {"HSE06": 1.3, "r2SCAN": 0.97, "r2SCAN_in_the_large_cell": 0.96}, "below_conduction_band_in_HSE06_eV": 0.94}, {"transition": "(0/-1)", "above_valence_band_eV": {"HSE06": 1.39, "r2SCAN": 1.12, "r2SCAN_in_the_large_cell": 1.12}, "below_conduction_band_in_HSE06_eV": 0.84}], "parts_alone": {"N_P": {"stable_charges_in_HSE06": [0], "charge_transition_levels": [], "levels_at_or_just_beyond_an_edge_in_HSE06": [{"transition": "(0/-1)", "above_valence_band_eV": {"HSE06": 2.28, "r2SCAN": 1.89, "r2SCAN_in_the_large_cell": 1.89}, "below_conduction_band_in_HSE06_eV": -0.05}]}, "O_P": {"stable_charges_in_HSE06": [1, 0, -1], "charge_transition_levels": [{"transition": "(+1/0)", "above_valence_band_eV": {"HSE06": 1.38, "r2SCAN": 1.05, "r2SCAN_in_the_large_cell": 1.05}, "below_conduction_band_in_HSE06_eV": 0.85}, {"transition": "(0/-1)", "above_valence_band_eV": {"HSE06": 1.48, "r2SCAN": 1.21, "r2SCAN_in_the_large_cell": 1.2}, "below_conduction_band_in_HSE06_eV": 0.76}]}}, "states": [{"method": "HSE06, with r²SCAN's change to the finer mesh in its energy", "charge": 1, "stable_for_fermi_levels_eV": [0.0, 1.3], "net_spin_μB": 0, "structure": "One N lies on a 4-fold site of P, with 4 Ga at 1.94 to 2.09 Å. One O lies 0.44 Å from a 4-fold site of P, with 3 Ga at 1.99 to 2.00 Å. Those two atoms are 4.31 Å apart.", "energy_eV": {"HSE06": 563.432}, "of_which_Kumagai_Oba_correction_eV": 0.049, "nearest_atoms": ["N 0.14 1.52 -1.52", "O -0.14 -1.52 1.52", "Ga 1.52 0.56 -0.56", "Ga 1.24 -2.54 2.54", "Ga -1.16 -2.53 0.13", "Ga -1.16 -0.13 2.53", "Ga -1.07 2.67 -0.29", "Ga -1.07 0.29 -2.67", "Ga 1.31 2.74 -2.74"], "next_state_found": {"method": "HSE06, with r²SCAN's change to the finer mesh in its energy", "higher_by_eV": {"HSE06": 0.1}, "net_spin_μB": 0, "structure": "One O lies 0.60 Å from a 4-fold site of P, with 3 Ga at 2.00 to 2.01 Å. One N lies on a 4-fold site of P, with 4 Ga at 2.04 to 2.07 Å. Those two atoms are 3.32 Å apart."}}, {"method": "HSE06, with r²SCAN's change to the finer mesh in its energy", "charge": 0, "stable_for_fermi_levels_eV": [1.3, 1.39], "net_spin_μB": 1, "structure": "One N lies on a 4-fold site of P, with 4 Ga at 2.02 to 2.04 Å. One O lies 0.56 Å from a 4-fold site of P, with 3 Ga at 1.97 to 1.99 Å. Those two atoms are 4.49 Å apart. Its largest moments, in μB, are 0.42 on Ga.", "energy_eV": {"HSE06": 564.733}, "of_which_Kumagai_Oba_correction_eV": 0, "nearest_atoms": ["N -0.14 1.58 1.58", "O 0.14 -1.58 -1.58", "Ga -1.29 -2.55 -2.55", "Ga 1.10 -0.11 -2.50", "Ga 1.10 -2.50 -0.11", "Ga -1.34 2.73 2.73", "Ga 1.02 2.68 0.33", "Ga 1.03 0.33 2.68", "Ga -1.24 0.37 0.37"], "next_state_found": {"method": "HSE06, with r²SCAN's change to the finer mesh in its energy", "higher_by_eV": {"HSE06": 0.14}, "net_spin_μB": 1, "structure": "One O lies 0.73 Å from a 4-fold site of P, with 3 Ga at 1.97 to 2.00 Å. One N lies on a 4-fold site of P, with 4 Ga at 2.04 to 2.05 Å. Those two atoms are 3.22 Å apart. Its largest moments, in μB, are 0.42 on Ga."}}, {"method": "HSE06, with r²SCAN's change to the finer mesh in its energy", "charge": -1, "stable_for_fermi_levels_eV": [1.39, 2.24], "net_spin_μB": 0, "structure": "One N lies on a 4-fold site of P, with 4 Ga at 2.00 to 2.07 Å. One O lies 0.73 Å from a 4-fold site of P, with 3 Ga at 1.92 to 2.02 Å. Those two atoms are 4.65 Å apart. Of the host's other atoms, these have drawn together: Ga–Ga from 3.85 to 2.63 Å.", "energy_eV": {"HSE06": 566.127}, "of_which_Kumagai_Oba_correction_eV": 0.157, "nearest_atoms": ["N -0.11 1.73 1.54", "O 0.11 -1.73 -1.54", "Ga -1.30 -2.55 -2.56", "Ga 1.12 -2.52 -0.11", "Ga -1.32 2.84 2.68", "Ga 0.59 0.20 -1.90", "Ga 1.02 0.46 2.64", "Ga 1.09 2.85 0.34", "Ga -1.07 0.61 0.10"], "next_state_found": {"method": "HSE06, with r²SCAN's change to the finer mesh in its energy", "higher_by_eV": {"HSE06": 0.05}, "net_spin_μB": 0, "structure": "One O lies 0.95 Å from a 4-fold site of P, with 3 Ga at 1.89 to 2.11 Å. One N lies on a 4-fold site of P, with 4 Ga at 2.02 to 2.06 Å. Those two atoms are 3.09 Å apart. Of the host's other atoms, these have drawn together: Ga–Ga from 3.85 to 2.68 Å."}}, {"method": "HSE06, with r²SCAN's change to the finer mesh in its energy", "charge": -2, "stable_for_fermi_levels_eV": null, "net_spin_μB": 1, "structure": "One N lies on a 4-fold site of P, with 4 Ga at 1.98 to 2.09 Å. One O lies 0.76 Å from a 4-fold site of P, with 3 Ga at 1.90 to 2.04 Å. Those two atoms are 4.70 Å apart. Of the host's other atoms, these have drawn together: Ga–Ga from 3.85 to 2.67 Å. No atom near it has a moment of 0.1 μB.", "energy_eV": {"HSE06": 568.662}, "of_which_Kumagai_Oba_correction_eV": 0.493}, {"method": "HSE06, with r²SCAN's change to the finer mesh in its energy", "charge": -3, "stable_for_fermi_levels_eV": null, "net_spin_μB": 0, "structure": "One N lies on a 4-fold site of P, with 4 Ga at 1.97 to 2.11 Å. One O lies 0.78 Å from a 4-fold site of P, with 3 Ga at 1.89 to 2.08 Å. Those two atoms are 4.74 Å apart. Of the host's other atoms, these have drawn together: Ga–Ga from 3.85 to 2.71 Å.", "energy_eV": {"HSE06": 571.409}, "of_which_Kumagai_Oba_correction_eV": 1.006}], "search": {"charges_tried": [-3, -2, -1, 0, 1, 2, 3], "r2SCAN_relaxations_in_the_small_cell": 350, "r2SCAN_relaxations_in_the_main_cell": 43, "HSE06_relaxations": 21}, "host_crystal": {"lattice": "relaxed in r²SCAN", "primitive_cell_Å": ["2.7255 -2.7255 0.0000", "-2.7255 0.0000 -2.7255", "2.7255 2.7255 0.0000"], "atoms_Å": ["Ga 0.0000 0.0000 0.0000", "P 1.3628 -1.3628 -1.3627"], "static_permittivity_in_r2SCAN_xx_yy_zz": [11.4, 11.4, 11.4], "supercells": {"small": {"atoms": 64, "nearest_image_Å": 10.9}, "main": {"atoms": 216, "nearest_image_Å": 16.4, "matrix": [[-3, -6, -3], [-3, 0, 3], [-3, 0, -3]], "k_point": [0.23, -0.23, -0.25]}, "large": {"atoms": 512, "nearest_image_Å": 21.8}}}, "run_times": ["search of many r²SCAN relaxations, four at a time, in the small cell, 10 runs (64 atoms): 777 to 1,459 s each on 16 vCPUs (AMD EPYC).", "r²SCAN relaxation, in the main cell, 45 runs: 4 to 14 s each on one H100.", "HSE06 band edges, in the primitive cell (2 atoms): 6 s on 32 vCPUs (AMD EPYC).", "r²SCAN band edges, in the primitive cell, 2 runs (2 atoms): 5 to 24 s each on 32 vCPUs (AMD EPYC).", "HSE06 relaxation, in the main cell, 22 runs: 10 to 34 s each on one H100.", "r²SCAN single point, in the main cell on 2×2×2 k-points, 32 runs: 7 to 14 s each on one H100.", "r²SCAN single point, in the main cell, 13 runs: 4 to 6 s each on one H100.", "r²SCAN relaxation, in the large cell, 4 runs: 11 to 25 s each on one H100."]}